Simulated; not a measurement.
{"material": "amorphous SiO₂/largely crystalline HfO₂ with an oxide layer of 50% Nb and 50% Tm", "family": "dipole layers between amorphous silica and largely crystalline hafnia", "design": {"dopant": "Tm", "codopant": "Nb", "share": 50}, "added_cations_1e14_per_cm2": {"Nb": 3.63, "Tm": 3.63}, "method": "Learned potentials made this structure. NEP89 quenched the two films, and PET-MAD relaxed them, and then, with every mass set to 25 u, melted the middle of the stack at 5000 K, held it at 3200 K for 4.5 ps, cooled it to 1400 K in 9 ps and then to 100 K, and relaxed it. r²SCAN in our DFT code at 500 eV (PAW, Γ point, dipole correction) then relaxed it for up to 12 steps, towards 0.12 eV/Å. Atoms tagged 0 stayed where the potentials put them, and those tagged 2 moved as one body. The undoped stacks' and crystalline oxides' values were calculated beforehand in our DFT code, with the same PAW files. A threshold shift is the vacuum step of a blank, which is the same stack with a layer of HfO₂, less this stack's. The learned potential is poor for open 4f shells, so it melted Lu in place of Tm, and only the DFT relaxation tells the two apart. There Tm is trivalent, with its 4f electrons held in the core, so their levels are left out of the gap.", "check_against_measurements": "This method missed its check: for six elements, differences between mean shifts were 0.32 V off, where 0.25 was allowed and predicting no change gives 0.44. That supports a large change's direction, and not its size. The other quantities are unchecked. No measured shift was compared for Nb. No measured shift was compared for Tm.", "limits": "There is no silicon channel, gate metal or fixed charge, and the layer was put at the interface by hand. The potentials have no explicit long-range electrostatics. PET-MAD's energies favour large dipoles more than r²SCAN's do, so it probably exaggerates differences between layers. The slab's free faces can set its gap. The melt's height is fixed by an assumed volume for each oxide, which the added thickness mostly repeats.", "note": "This is one small glass. Its step scatters from glass to glass by 0.6 to 1.2 V, depending on the layer, so only the mean of many is a prediction. A state's shares are as our DFT code divides it among the atoms, and another division would give other shares.", "caution": "Some of these results are doubtful; see the notes after them.", "zero_of_the_shifts": "The blank only adds HfO₂ to HfO₂, which should shift nothing, yet its vacuum step lies 0.26 ± 0.05 V from that of the stack with no layer, for an unknown cause. So the zero of these shifts is unsure by about that much, and those from the blank were mostly more negative than the measured ones. This layer's mean shift is negative from the blank and positive from the stack with no layer, so the calculation doesn't show which way it moves a threshold.", "threshold_shift_of_all_cells_V": {"mean": -0.153, "standard_error": 0.073, "cells": 128, "mean_from_the_stack_with_no_layer": 0.112}, "r2SCAN": {"vacuum_step_hafnia_less_silica_eV": 0.248, "slab_gap_eV": 2.599, "highest_filled_state_shares": {"O": 0.96, "Si": 0.0, "Hf": 0.04, "Tm": 0.0, "Nb": 0.0}, "lowest_empty_state_shares": {"O": 0.34, "Si": 0.01, "Hf": 0.03, "Tm": 0.0, "Nb": 0.61}, "threshold_shift_V": -1.617, "largest_force_left_eV_per_angstrom": 0.112, "dopants": {"Nb": {"effective_coordination_number": 4.77, "oxygen_bond_angstrom": 1.937, "share_of_its_oxygens_on_Si": 0.26, "share_of_its_oxygens_on_Hf": 0.63}, "Tm": {"effective_coordination_number": 5.33, "oxygen_bond_angstrom": 2.227, "share_of_its_oxygens_on_Si": 0.22, "share_of_its_oxygens_on_Hf": 0.67}}, "Si_O_Si_bridges": 43, "oxygens_on_one_Si": 10, "O_O_bonds": 0}, "structure_from_the_learned_potentials": {"cell_angstrom": [10.5, 10.5, 29.0], "elements": "O O Si O O O O Si Si O O Si O O O Si O O Si Si Si O O Si O O O Si O O Si Si O O O O O Si Si O O O Si Si O O Si O O Si O O O O O O O O O Si O Si Si O O O O Si Si O O Si Hf O O O Hf Hf O O O Hf O Hf O Hf Hf O O Hf Hf O O O O Hf O O O O Hf Hf O Hf Hf O O O O O O O O O Hf Hf Hf Hf O O O O O Hf O O Hf O O O O Hf O O O Hf Hf O O O Hf O O O O O O Tm O Tm Nb O O Nb O O O O Nb Nb O O O O Tm O Tm O", "tags": "100010111010110001101101111100110011101101010001000101011110010100001000112212121111212222222122211212122112112211121222122111111112122211221221111111111111111111111111", "positions_angstrom": [[10.045, 3.114, 10.08], [0.514, 7.755, 7.802], [7.578, 5.099, 5.841], [5.448, 2.96, 7.195], [0.805, 8.823, 10.265], [6.96, 9.418, 5.624], [1.095, 7.405, 12.514], [0.005, 4.56, 10.737], [1.868, 9.995, 9.87], [1.35, 4.02, 5.256], [3.263, 3.961, 15.682], [0.034, 3.964, 6.241], [1.064, 0.919, 10.0], [9.438, 1.024, 13.952], [3.249, 5.728, 5.487], [6.077, 6.374, 8.094], [7.47, 6.648, 5.267], [10.158, 5.84, 9.755], [10.03, 1.476, 9.832], [3.808, 7.034, 6.251], [7.136, 2.906, 14.097], [5.768, 3.837, 14.221], [5.039, 7.69, 5.422], [5.611, 1.584, 11.84], [1.817, 2.343, 13.736], [6.963, 2.009, 12.696], [1.65, 4.488, 10.913], [5.25, 6.49, 11.007], [6.71, 7.757, 7.528], [0.316, 5.029, 7.432], [5.309, 0.719, 8.966], [4.61, 9.471, 11.092], [4.504, 6.445, 7.625], [2.979, 3.756, 7.328], [5.825, 1.689, 10.206], [3.024, 9.819, 11.012], [10.325, 5.733, 14.689], [4.164, 3.02, 8.152], [9.112, 5.356, 13.637], [2.969, 8.756, 20.287], [4.05, 3.232, 5.004], [2.117, 6.008, 8.868], [5.555, 2.891, 5.589], [0.307, 8.554, 11.785], [9.461, 0.794, 8.435], [3.743, 1.508, 8.56], [9.966, 0.881, 6.905], [5.368, 10.49, 12.088], [0.534, 10.145, 6.593], [2.902, 4.169, 5.736], [2.411, 9.718, 8.332], [6.147, 6.318, 9.689], [6.595, 4.036, 5.076], [1.355, 6.217, 17.462], [0.008, 2.388, 6.629], [0.494, 6.798, 19.791], [5.054, 9.737, 9.555], [3.69, 6.148, 10.84], [5.181, 8.026, 11.571], [0.559, 6.25, 8.443], [9.084, 4.483, 5.675], [5.18, 5.217, 13.523], [1.488, 8.949, 7.246], [4.012, 3.99, 9.49], [8.576, 0.774, 6.095], [6.12, 1.372, 5.413], [6.996, 5.216, 7.376], [7.029, 0.372, 6.35], [2.87, 5.081, 9.955], [2.605, 8.134, 6.36], [6.599, 0.377, 7.974], [6.583, 7.89, 5.903], [0.619, 10.496, 17.354], [8.035, 5.656, 20.24], [6.462, 5.501, 23.988], [1.543, 0.253, 22.182], [4.066, 3.714, 19.917], [2.654, 9.0, 22.464], [7.484, 9.733, 13.684], [9.32, 3.751, 21.984], [1.757, 1.02, 16.128], [6.741, 7.984, 14.508], [8.36, 3.948, 14.013], [1.194, 4.996, 19.066], [4.02, 2.003, 23.952], [1.001, 0.533, 14.322], [0.067, 0.25, 23.569], [4.073, 0.254, 21.988], [9.268, 2.002, 23.944], [2.657, 2.003, 22.473], [7.904, 5.5, 22.46], [9.267, 5.506, 23.939], [6.463, 8.996, 23.989], [4.09, 0.382, 17.613], [1.211, 2.001, 23.996], [5.318, 0.247, 23.573], [4.07, 3.75, 21.989], [2.784, 2.096, 20.358], [2.677, 9.955, 14.226], [6.789, 3.748, 22.181], [1.789, 8.111, 18.733], [5.317, 7.248, 23.566], [7.185, 3.556, 17.888], [5.318, 3.749, 23.574], [7.906, 2.0, 22.466], [6.459, 7.486, 18.893], [2.654, 5.267, 20.423], [1.54, 3.751, 22.183], [5.257, 5.485, 17.037], [7.067, 0.513, 17.761], [9.317, 7.25, 21.977], [6.79, 0.249, 22.179], [7.94, 8.377, 15.99], [5.313, 5.338, 19.837], [8.723, 2.572, 18.615], [0.065, 3.751, 23.572], [6.842, 5.576, 18.449], [2.654, 5.502, 22.466], [1.209, 5.503, 23.99], [9.321, 0.254, 21.981], [2.941, 4.174, 18.221], [4.068, 7.248, 21.982], [6.462, 1.997, 23.992], [4.771, 7.466, 19.934], [7.916, 1.762, 20.225], [10.279, 3.665, 18.921], [3.578, 0.371, 19.647], [1.688, 10.34, 19.005], [2.298, 8.981, 16.87], [8.729, 6.358, 17.86], [10.334, 9.682, 15.577], [0.065, 7.25, 23.564], [8.148, 9.072, 20.268], [1.536, 7.251, 22.172], [4.02, 8.998, 23.939], [7.904, 8.999, 22.458], [6.954, 0.04, 19.688], [3.576, 7.091, 18.368], [6.788, 7.25, 22.171], [1.212, 8.997, 23.989], [9.041, 7.297, 19.714], [9.269, 9.001, 23.934], [4.018, 5.503, 23.944], [5.125, 2.018, 19.305], [0.407, 10.025, 12.58], [8.978, 0.909, 10.95], [4.362, 1.464, 15.235], [8.254, 0.098, 15.82], [10.312, 8.625, 18.096], [5.59, 1.96, 17.131], [8.855, 10.403, 12.547], [9.9, 4.942, 12.21], [2.831, 6.585, 15.336], [3.536, 2.816, 14.186], [5.394, 6.514, 14.4], [5.175, 9.116, 15.444], [4.357, 2.37, 12.433], [9.162, 8.618, 11.825], [3.608, 10.001, 15.874], [3.412, 5.618, 16.801], [9.528, 1.209, 17.372], [7.137, 1.949, 15.39], [3.62, 4.775, 13.296], [8.095, 6.609, 13.732], [1.766, 5.889, 13.689], [5.249, 9.596, 19.898], [9.845, 7.352, 16.354], [5.897, 5.481, 12.086]]}, "structure_after_r2SCAN": {"cell_angstrom": [10.5, 10.5, 29.0], "elements": "O O Si O O O O Si Si O O Si O O O Si O O Si Si Si O O Si O O O Si O O Si Si O O O O O Si Si O O O Si Si O O Si O O Si O O O O O O O O O Si O Si Si O O O O Si Si O O Si Hf O O O Hf Hf O O O Hf O Hf O Hf Hf O O Hf Hf O O O O Hf O O O O Hf Hf O Hf Hf O O O O O O O O O Hf Hf Hf Hf O O O O O Hf O O Hf O O O O Hf O O O Hf Hf O O O Hf O O O O O O Tm O Tm Nb O O Nb O O O O Nb Nb O O O O Tm O Tm O", "tags": "100010111010110001101101111100110011101101010001000101011110010100001000112212121111212222222122211212122112112211121222122111111112122211221221111111111111111111111111", "positions_angstrom": [[10.061, 3.05, 10.018], [0.514, 7.755, 7.802], [7.578, 5.099, 5.841], [5.448, 2.96, 7.195], [0.874, 8.71, 10.251], [6.96, 9.418, 5.624], [1.071, 7.198, 12.456], [0.007, 4.485, 10.692], [1.891, 9.928, 9.894], [1.35, 4.02, 5.256], [3.216, 3.749, 15.577], [0.034, 3.964, 6.241], [1.069, 0.837, 10.027], [9.501, 0.829, 13.943], [3.249, 5.728, 5.487], [6.077, 6.374, 8.094], [7.47, 6.648, 5.267], [10.165, 5.798, 9.746], [10.041, 1.41, 9.849], [3.808, 7.034, 6.251], [7.216, 2.71, 14.085], [5.855, 3.643, 14.185], [5.039, 7.69, 5.422], [5.693, 1.471, 11.808], [1.87, 2.072, 13.673], [7.053, 1.86, 12.658], [1.652, 4.419, 10.868], [5.265, 6.393, 11.016], [6.71, 7.757, 7.528], [0.316, 5.029, 7.432], [5.3, 0.69, 8.96], [4.656, 9.386, 11.052], [4.504, 6.445, 7.625], [2.979, 3.756, 7.328], [5.858, 1.642, 10.178], [3.072, 9.763, 11.009], [10.446, 5.47, 14.64], [4.164, 3.02, 8.152], [9.196, 5.137, 13.631], [3.068, 8.408, 20.222], [4.05, 3.232, 5.004], [2.12, 6.009, 8.874], [5.555, 2.891, 5.589], [0.313, 8.376, 11.742], [9.461, 0.794, 8.435], [3.743, 1.508, 8.56], [9.966, 0.881, 6.905], [5.49, 10.37, 12.013], [0.534, 10.145, 6.593], [2.902, 4.169, 5.736], [2.411, 9.718, 8.332], [6.141, 6.262, 9.676], [6.595, 4.036, 5.076], [1.463, 5.912, 17.382], [0.008, 2.388, 6.629], [0.602, 6.461, 19.708], [5.048, 9.689, 9.502], [3.689, 6.089, 10.878], [5.211, 7.939, 11.532], [0.559, 6.25, 8.443], [9.084, 4.483, 5.675], [5.253, 5.012, 13.486], [1.488, 8.949, 7.246], [4.029, 3.994, 9.474], [8.576, 0.774, 6.095], [6.12, 1.372, 5.413], [6.996, 5.216, 7.376], [7.029, 0.372, 6.35], [2.867, 5.059, 9.954], [2.605, 8.134, 6.36], [6.599, 0.377, 7.974], [6.583, 7.89, 5.903], [0.687, 10.189, 17.342], [8.131, 5.312, 20.153], [6.56, 5.147, 23.919], [1.64, -0.101, 22.113], [4.169, 3.381, 19.863], [2.752, 8.646, 22.395], [7.565, 9.52, 13.682], [9.417, 3.397, 21.914], [1.832, 0.729, 16.113], [6.816, 7.783, 14.514], [8.458, 3.733, 14.027], [1.319, 4.673, 18.97], [4.117, 1.649, 23.883], [1.068, 0.288, 14.313], [0.165, -0.105, 23.5], [4.17, -0.101, 21.919], [9.366, 1.648, 23.874], [2.754, 1.648, 22.404], [8.001, 5.146, 22.391], [9.364, 5.151, 23.87], [6.561, 8.642, 23.92], [4.162, 0.1, 17.551], [1.308, 1.647, 23.927], [5.416, -0.107, 23.504], [4.168, 3.396, 21.92], [2.88, 1.765, 20.284], [2.736, 9.72, 14.165], [6.887, 3.394, 22.112], [1.886, 7.79, 18.673], [5.415, 6.894, 23.497], [7.276, 3.245, 17.849], [5.415, 3.395, 23.505], [8.003, 1.646, 22.397], [6.532, 7.164, 18.816], [2.75, 4.916, 20.348], [1.638, 3.397, 22.114], [5.344, 5.166, 16.95], [7.137, 0.214, 17.703], [9.415, 6.895, 21.908], [6.888, -0.105, 22.11], [7.991, 8.154, 15.998], [5.406, 5.015, 19.766], [8.82, 2.292, 18.608], [0.163, 3.396, 23.503], [6.935, 5.267, 18.381], [2.751, 5.148, 22.397], [1.307, 5.149, 23.921], [9.419, -0.1, 21.912], [3.075, 3.866, 18.131], [4.166, 6.894, 21.913], [6.56, 1.643, 23.923], [4.866, 7.133, 19.88], [8.022, 1.423, 20.172], [10.382, 3.376, 18.849], [3.679, 0.04, 19.605], [1.795, 10.008, 18.954], [2.368, 8.69, 16.796], [8.803, 6.064, 17.774], [10.395, 9.431, 15.544], [0.162, 6.896, 23.495], [8.239, 8.728, 20.186], [1.634, 6.897, 22.103], [4.118, 8.644, 23.87], [8.001, 8.645, 22.389], [7.05, -0.295, 19.634], [3.674, 6.786, 18.294], [6.885, 6.896, 22.102], [1.309, 8.643, 23.92], [9.148, 6.956, 19.663], [9.367, 8.647, 23.865], [4.116, 5.149, 23.875], [5.228, 1.68, 19.272], [0.418, 9.82, 12.568], [9.016, 0.821, 10.96], [4.41, 1.26, 15.197], [8.333, -0.139, 15.812], [10.411, 8.313, 18.033], [5.687, 1.684, 17.103], [8.891, 10.25, 12.529], [9.881, 4.776, 12.155], [2.946, 6.378, 15.284], [3.571, 2.588, 14.144], [5.488, 6.301, 14.369], [5.244, 8.904, 15.386], [4.421, 2.21, 12.393], [9.175, 8.477, 11.739], [3.653, 9.749, 15.836], [3.505, 5.362, 16.739], [9.618, 0.923, 17.374], [7.203, 1.716, 15.343], [3.709, 4.563, 13.234], [8.209, 6.404, 13.777], [1.874, 5.695, 13.64], [5.345, 9.262, 19.832], [9.898, 7.088, 16.289], [5.936, 5.345, 12.036]]}, "notes_on_the_results": {"known_limit": "Where our DFT code holds a lanthanide's 4f shell in the core, it uses pslibrary's PAW files with an added f projector. That projector was set by agreement with VASP, so a repeat in VASP isn't wholly independent. "}, "run_times": ["melt and quench of 2 cells with the learned potential PET-MAD, 64 runs (168 atoms): 2,195 to 6,364 s each on 4 vCPUs (AMD EPYC, Intel Xeon).", "r²SCAN relaxation in our DFT code, 128 runs (168 atoms): 156 to 834 s each on 16 vCPUs (AMD EPYC, Intel Xeon).", "HSE06 single point in our DFT code, 4 runs (168 atoms): 662 to 961 s each on 16 vCPUs (AMD EPYC)."]}